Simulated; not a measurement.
{"formula": "TiMo2Se4S2", "space_group": "P3m1", "property": "plasma frequency and Fermi velocity", "method": {"name": "r²SCAN+rVV10", "program": "The DFT code and BoltzTraP2 26.3.1", "known_error": "In our tests on 28 metals, its plasma frequencies missed the measured ones by 13% in the median and were mostly too high, most of all in the magnets Fe and FeSn, at 1.7 and 2.6 times the measured."}, "notes": ["BoltzTraP2 interpolated the bands from 355 irreducible k-points. The sums over the Fermi surface are at 300 K, without spin–orbit coupling. The plasma frequency is Drude's, unscreened. All electrons are taken to have one mean free path λ, which isn't calculated. Correlations that make electrons heavier are left out."], "caution": "Some of these results are doubtful; see the notes after them.", "structure": {"cell": {"a": 3.315, "c": 19.614}, "sites": [["Ti", "1a", 0, 0, 0], ["Mo", "1a", 0, 0, 0.348], ["Mo", "1b", "1/3", "2/3", 0.6791], ["Se", "1a", 0, 0, 0.595], ["Se", "1a", 0, 0, 0.7635], ["Se", "1b", "1/3", "2/3", 0.2637], ["Se", "1b", "1/3", "2/3", 0.4322], ["S", "1b", "1/3", "2/3", 0.0764], ["S", "1b", "1/3", "2/3", 0.9233]], "relaxed_in": "r²SCAN+rVV10", "starting_structure": "a calculated one from the Alexandria database"}, "values": {"plasma_frequency_eV": 0.66, "rms_fermi_velocity_1e5_m_per_s": 1.27, "resistivity_times_mean_free_path_1e-16_ohm_m2": 172, "lowest_plasma_frequency_eV": 0.22, "highest_plasma_frequency_eV": 0.79, "resistivity_times_mean_free_path_along_best_axis_1e-16_ohm_m2": 118, "resistivity_times_mean_free_path_along_worst_axis_1e-16_ohm_m2": null}, "ground_state": {"method": "r²SCAN+rVV10", "program": "dft", "energy_above_hull_meV_per_atom": 70, "magnetic_order": "none"}, "notes_on_the_results": {"notes": ["The plasma frequency is 0.79 eV in the ab plane and 0.22 along c, with a root mean square of 0.66. On their own k-mesh, these sums have 0.22 states per eV and atom at the Fermi level.", "The resistivity times λ is 118 × 10⁻¹⁶ Ω m² in the ab plane and 2200 along c, with a harmonic mean of 172. A product of over 999 isn't given as a value, since it is only rough, and the k-mesh's noise can make it far too low.", "In this method it has few carriers, whose number rests on a slight overlap of the bands, so these figures are only rough.", "The remaining notes are on the crystal's structure and ground state.", "The ground state's bands, in r²SCAN+rVV10, touch or overlap only slightly, and that functional can close a real gap."]}, "run_times": {"this_property": ["r²SCAN+rVV10 single point with band energies, 5 runs (9 atoms, 288 k-points): from 10 s (bands at 54 k-points) to 25 s (bands at 320 k-points) on 16 vCPUs (AMD EPYC), summing to 92 s.", "BoltzTraP2, band interpolation and Boltzmann transport, 3 runs (9 atoms, 3 bands): from 3 s (54 irreducible k-points) to 3 s (355 irreducible k-points) on 4 vCPUs (AMD EPYC), summing to 9 s.", "Together these used 25 vCPU-minutes."]}}